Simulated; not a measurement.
{"title": "SiH₂Cl₂(g) → SiH₂Cl* + Cl*, at the two atoms of one dimer (bare Ge and bare Ge) on otherwise H-covered Ge₀.₈₇₅Sn₀.₁₂₅(001)-2×1, strained to the lattice of Ge (−1.9%)", "sort": "dissociative adsorption", "process": "epitaxy on Ge₀.₈₇₅Sn₀.₁₂₅ from the vapour, or its doping, pretreatment or contamination", "equation": "SiH₂Cl₂(g) → SiH₂Cl* + Cl*", "surface": "H-covered Ge₀.₈₇₅Sn₀.₁₂₅(001)-2×1, strained to the lattice of Ge (−1.9%): rows of dimers, eight to a cell. Each dangling bond bears H, except at the reacting site. The site is the two atoms of one dimer (Ge and Ge), which are bare. What it costs to uncover a site isn't counted. In the equation, * marks a group on the surface.", "molecules": ["dichlorosilane"], "series": [{"series": "dissociative adsorption, as the crystal changes (reaction: SiH₂Cl₂(g) → SiH₂Cl* + Cl*; face: (001)-2×1; cover of the other sites: H; strain: that of growth on Ge; at the two atoms of one dimer (bare Ge and bare Ge))", "what_changes": "the crystal", "here": "Ge₀.₈₇₅Sn₀.₁₂₅"}, {"series": "dissociative adsorption, as the reaction changes (crystal: Ge₀.₈₇₅Sn₀.₁₂₅; face: (001)-2×1; cover of the other sites: H; strain: that of growth on Ge; at the two atoms of one dimer (bare Ge and bare Ge))", "what_changes": "the reaction", "here": "SiH₂Cl₂(g) → SiH₂Cl* + Cl*"}], "method": {"slab": "The slab has 7 atomic layers, and was built, before its strain, at the weighted mean of the r²SCAN+rVV10 lattice constants of Ge and Sn. Its atoms are in one fixed random arrangement, apart from the site's, and other arrangements would give other values. Its lowest two layers are held, as is the underside's ending of H. The top's reconstruction and cover were chosen, and weren't tested against others. For this record DFT relaxed all but the 64 held atoms of the slab's 158 (Sn₁₃Ge₉₉H₄₆), in a periodic cell of 16.00 by 16.00 Å at 90° (2.56 nm²) that is 27.5 Å high.", "dft": "Plane-wave PAW DFT in our DFT code, with a cutoff of 510 eV (around which the plane waves fade out), the single k-point (0.25, 0.25), Gaussian smearing of 0.02 eV and a dipole correction. Each gas is one molecule in a box, at the same cutoff. Structures were converged on r²SCAN+rVV10's own forces, to 0.03 eV/Å unless a doubt says otherwise, by our optimiser, in which a learned potential only chooses the next point. Each energy is then a single point with a search for lower electronic states, magnetic ones included. The values in HSE06-D3(BJ), rev-vdW-DF2 and RPBE are such single points on r²SCAN+rVV10's structures, and not those methods' own minima or saddles. RPBE has no dispersion term, so can put a state that dispersion binds, as it does a large adsorbed molecule, far too high.", "search": "Paths were searched with the potential PET-MAD (PET-MAD-S 1.6, learned from r²SCAN without spin), with D3(BJ) added. From 2 choices of reacting atoms it relaxed 112 poses with the bonds half made, tried to climb from 21 of them to saddles, and drove the bonds from 10 other starts, and found 10 paths, repeats included. 5 of the lowest paths were then tried in DFT. The record gives one that runs downhill from the gas if there is one, and otherwise the lowest, preferring those without side reactions. Each saddle has a negative curvature in DFT, and was followed down on both sides. A lower path, or another reaction altogether, may exist. Any barrier between the gas and the path's start wasn't searched for in DFT.", "zero_point_terms": "They are harmonic, from the vibrations of 11 atoms at and around the reacting bonds, with all the others held. Each is for r²SCAN+rVV10's own states, and needn't suit a method whose value is between others.", "warnings": "The optimiser's points go through the program's interface for dynamics, which can warn of a trajectory's energy whenever the search jumps to an unrelated structure. A real change of electronic state at a given structure shows against its single point, and is then listed as a doubt."}, "known_errors": ["This sort of step missed our check against measurements. Against 3 measured activation energies of hydrides' and HCl's sticking on Si(001) and Ge(001), with zero-point terms added and the lowest of our mechanisms for each, r²SCAN+rVV10 was off by 0.33 eV on average (98% of their mean size), and too low in each. On the same structures the error was 0.26 eV (77%) in HSE06-D3(BJ), 0.21 eV (62%) in rev-vdW-DF2, 0.19 eV (57%) in RPBE. An apparent activation energy of sticking is only a rough measure of the saddle's energy from the gas.", "In 94 random steps of this kind, a second search with two to four times the tries found a path more than 0.1 eV lower, or one with no barrier, in 6, where barriers averaged 1.0 eV. Six slower ones hadn't ended, and neither search can find a mechanism that wasn't among its routes.", "On our structures, mostly of non-metals, VASP's single points repeated 133 of r²SCAN+rVV10's barriers to 0.008 eV on average (1% of their mean size), and 159 reaction energies to 0.012 eV (1%). A finer k-mesh moved such values by under 0.01 eV on average (under 1%), and by 0.17 eV at most.", "Energies are electronic ones, extrapolated to no smearing, with no zero-point, thermal or entropy terms and no spin–orbit coupling. They hold for this slab and coverage, and the slab's size wasn't varied for this case."], "reacting_bonds": {"site_and_mechanism": "SiH₂Cl goes to a surface Ge atom and Cl to the other", "bonds_to_form": ["Si159–Ge11", "Cl160–Ge12"], "bonds_to_break": ["Si159–Cl160"]}, "outcome": "One saddle was found on the path.", "values": [{"quantity": "barrier", "definition": "The energy of the saddle less that of the adsorbed complex. The path itself starts 0.04 eV above the latter, and no barrier between those two was calculated.", "eV": {"r²SCAN+rVV10": 0.47, "HSE06-D3(BJ)": 0.51, "rev-vdW-DF2": 0.56, "RPBE": 0.46}, "agreement": "The slab's 3 methods with dispersion span 0.09 eV, or 19% of r²SCAN+rVV10's value.", "zero_point_term_to_add_eV": {"r²SCAN+rVV10": -0.01}}, {"quantity": "saddle's energy from the gas", "definition": "The energy of the saddle less that of the reactants apart. It's negative where the saddle lies below the gas's level.", "eV": {"r²SCAN+rVV10": 0.02, "HSE06-D3(BJ)": -0.1, "rev-vdW-DF2": 0.15, "RPBE": 0.71}, "agreement": "The slab's 3 methods with dispersion disagree on the sign, and span 0.25 eV.", "zero_point_term_to_add_eV": {"r²SCAN+rVV10": 0.01}}, {"quantity": "reverse barrier", "definition": "The energy of the saddle less that of the path's end.", "eV": {"r²SCAN+rVV10": 1.58, "HSE06-D3(BJ)": 1.66, "rev-vdW-DF2": 1.35, "RPBE": 1.32}, "agreement": "The slab's 3 methods with dispersion span 0.31 eV, or 20% of r²SCAN+rVV10's value.", "zero_point_term_to_add_eV": {"r²SCAN+rVV10": 0.0}}, {"quantity": "largest rise", "definition": "Each method's own largest rise from one state to a later one, between the reactants and the products, among the states that it calculated. In r²SCAN+rVV10 it's from the adsorbed complex to the saddle.", "eV": {"r²SCAN+rVV10": 0.47, "HSE06-D3(BJ)": 0.51, "rev-vdW-DF2": 0.56, "RPBE": 0.71}, "agreement": "The slab's 3 methods with dispersion span 0.09 eV, or 19% of r²SCAN+rVV10's value.", "zero_point_term_to_add_eV": {"r²SCAN+rVV10": -0.01}}, {"quantity": "adsorption energy", "definition": "The energy of the adsorbed complex less that of the reactants apart. It's negative where the gas binds, before it reacts. Only places near the reacting sites were searched.", "eV": {"r²SCAN+rVV10": -0.44, "HSE06-D3(BJ)": -0.61, "rev-vdW-DF2": -0.41, "RPBE": 0.25}, "agreement": "The slab's 3 methods with dispersion agree on the sign, and span 0.20 eV, or 45% of r²SCAN+rVV10's value. RPBE, without dispersion, has the opposite sign to r²SCAN+rVV10.", "zero_point_term_to_add_eV": {"r²SCAN+rVV10": 0.01}}, {"quantity": "reaction energy", "definition": "The energy of the path's end less that of the reactants apart. It's negative where the step releases energy. The product is the minimum in which this path ends, and may not be the lowest.", "eV": {"r²SCAN+rVV10": -1.56, "HSE06-D3(BJ)": -1.75, "rev-vdW-DF2": -1.21, "RPBE": -0.62}, "agreement": "The slab's 3 methods with dispersion agree on the sign, and span 0.54 eV, or 35% of r²SCAN+rVV10's value. RPBE, without dispersion, has the same sign as r²SCAN+rVV10.", "zero_point_term_to_add_eV": {"r²SCAN+rVV10": 0.01}}], "rate_constants": {"about": "log₁₀ of rates in s⁻¹ over one saddle at one site, by harmonic transition-state theory. Each takes its method's energies, and r²SCAN+rVV10's quantum vibrations of the atoms that the zero-point terms cover, with those under 50 cm⁻¹ raised to that. The spread is that of the methods with dispersion. It isn't the whole error, since tunnelling, other paths, anharmonic motion and the other atoms' entropy are left out. None is given where a barrier is too low for the theory, or from a molecule that the method binds by under 3kT. They haven't been checked against measurements, and aren't rates of growth or etching.", "tables": [{"of": "From the gas over the saddle. It's for a free site and an ideal gas at 1 Torr, and holds while adsorbed molecules mostly desorb again. None is given where they would mostly fill the site.", "rates": [{"celsius": 300, "log10_per_second": {"r²SCAN+rVV10": 0.3, "HSE06-D3(BJ)": 1.3, "rev-vdW-DF2": -0.8, "RPBE": -5.7}, "spread_in_decades": 2.1}, {"celsius": 400, "log10_per_second": {"r²SCAN+rVV10": 0.4, "HSE06-D3(BJ)": 1.3, "rev-vdW-DF2": -0.5, "RPBE": -4.7}, "spread_in_decades": 1.8}, {"celsius": 500, "log10_per_second": {"r²SCAN+rVV10": 0.6, "HSE06-D3(BJ)": 1.3, "rev-vdW-DF2": -0.2, "RPBE": -3.9}, "spread_in_decades": 1.5}]}, {"of": "From the adsorbed complex over the saddle. The molecule can desorb instead, so this doesn't rank gases by how readily they react.", "rates": [{"celsius": 300, "log10_per_second": {"r²SCAN+rVV10": 7.6, "HSE06-D3(BJ)": 7.2, "rev-vdW-DF2": 6.8, "RPBE": null}, "spread_in_decades": 0.8}, {"celsius": 400, "log10_per_second": {"r²SCAN+rVV10": 8.2, "HSE06-D3(BJ)": 7.9, "rev-vdW-DF2": 7.5, "RPBE": null}, "spread_in_decades": 0.7}, {"celsius": 500, "log10_per_second": {"r²SCAN+rVV10": 8.6, "HSE06-D3(BJ)": 8.3, "rev-vdW-DF2": 8.0, "RPBE": null}, "spread_in_decades": 0.6}]}, {"of": "Backwards from the path's end over the saddle.", "rates": [{"celsius": 300, "log10_per_second": {"r²SCAN+rVV10": -1.6, "HSE06-D3(BJ)": -2.2, "rev-vdW-DF2": 0.4, "RPBE": 0.7}, "spread_in_decades": 2.6}, {"celsius": 400, "log10_per_second": {"r²SCAN+rVV10": 0.5, "HSE06-D3(BJ)": -0.1, "rev-vdW-DF2": 2.2, "RPBE": 2.4}, "spread_in_decades": 2.3}, {"celsius": 500, "log10_per_second": {"r²SCAN+rVV10": 2.0, "HSE06-D3(BJ)": 1.5, "rev-vdW-DF2": 3.5, "RPBE": 3.7}, "spread_in_decades": 2.0}]}]}, "states": {"about": "All of these are r²SCAN+rVV10's, unless a key names another method. An atom's number is its place in the cell, and a bonded neighbour is any atom within about 1.3 times the sum of the covalent radii, which at a saddle can be a mere contact. Energies count from the surface before the step, with any arriving gas far away. An imaginary wavenumber is from DFT's curvature along a direction that the optimiser's model gave, so its size is a lower limit. Stiff vibrations are the harmonic ones above 1300 cm⁻¹, of the atoms around the reacting bonds alone. Bader's charges are left out where their basins were doubtful, and on a slab with covalent bonds between like atoms, where their signs can mislead. Löwdin's are on another scale, and are too positive by the electrons that their orbitals miss, as their mean shows. A slab's gap and edges are those of the whole thin slab at its k-points, surface states and underside included, so they aren't the material's own. Those points omit Γ, so they can overstate even the slab's gap, and serve only to compare states. Where a molecule has no bound empty level, its LUMO is a state of its box. The dipole is the whole cell's, and is positive where its positive end is on top.", "in_order": [{"state": "the surface before the step", "is": "a minimum", "bonded_neighbours_Å": {"Ge11": "Ge27 2.49, Ge12 2.50, Sn23 2.68", "Ge12": "Ge24 2.43, Ge28 2.47, Ge11 2.50"}, "loewdin_charges_e": {"Ge11": -0.13, "Ge12": 0.21, "mean of all atoms": 0.03}, "gap_eV": {"r²SCAN+rVV10": 0.98, "HSE06-D3(BJ)": 1.35}, "band_edges_from_the_vacuum_eV": {"r²SCAN+rVV10": {"highest_filled": -4.95, "lowest_empty": -3.97}, "HSE06-D3(BJ)": {"highest_filled": -5.1, "lowest_empty": -3.75}}, "dipole_e_Å": 0.23}, {"state": "the arriving gas", "is": "a molecule of SiH₂Cl₂", "lengths_Å": {"Si159–Cl160": 2.04}, "stiff_vibrations_per_cm": [2268, 2280], "bonded_neighbours_Å": {"Si159": "H162 1.47, H163 1.47, Cl160 2.04, Cl161 2.04", "Cl160": "Si159 2.04"}, "loewdin_charges_e": {"Si159": 0.97, "Cl160": -0.24, "mean of all atoms": 0.07}, "homo_lumo_gap_eV": {"r²SCAN+rVV10": 7.38, "HSE06-D3(BJ)": 8.03}}, {"state": "the adsorbed complex", "is": "a minimum off the path, the lowest that was found with the gas whole, which may lie at another site", "energy_eV": -0.44, "lengths_Å": {"Si159–Cl160": 2.04, "Cl161–Ge12": 3.24, "Cl161–Ge28": 3.72}, "stiff_vibrations_per_cm": [2253, 2282], "bonded_neighbours_Å": {"Ge12": "Ge24 2.44, Ge28 2.47, Ge11 2.51", "Ge28": "Ge16 2.43, Ge44 2.44, Ge43 2.45, Ge12 2.47", "Si159": "H162 1.47, H163 1.47, Cl160 2.04, Cl161 2.06", "Cl160": "Si159 2.04", "Cl161": "Si159 2.06"}, "loewdin_charges_e": {"Ge12": 0.21, "Ge28": -0.01, "Si159": 0.93, "Cl160": -0.21, "Cl161": -0.2, "mean of all atoms": 0.03}, "gap_eV": {"r²SCAN+rVV10": 1.11, "HSE06-D3(BJ)": 1.48}, "dipole_e_Å": 0.33}, {"state": "the path's start", "is": "a minimum", "energy_eV": -0.4, "lengths_Å": {"Si159–Ge11": 4.01, "Cl160–Ge12": 2.95, "Si159–Cl160": 2.07}}, {"state": "the saddle", "is": "a saddle", "energy_eV": 0.02, "lengths_Å": {"Si159–Ge11": 2.85, "Cl160–Ge12": 2.52, "Si159–Cl160": 2.21}, "angles_deg": {"Cl160–Si159–Ge11": 83, "Si159–Cl160–Ge12": 104}, "imaginary_wavenumber_per_cm": 102, "stiff_vibrations_per_cm": [2194, 2225], "bonded_neighbours_Å": {"Ge11": "Ge27 2.45, Ge12 2.48, Sn23 2.63, Si159 2.85", "Ge12": "Ge24 2.44, Ge28 2.47, Ge11 2.48, Cl160 2.52", "Si159": "H163 1.48, H162 1.48, Cl161 2.07, Cl160 2.21, Ge11 2.85", "Cl160": "Si159 2.21, Ge12 2.52"}, "loewdin_charges_e": {"Ge11": -0.17, "Ge12": 0.23, "Si159": 0.82, "Cl160": -0.14, "mean of all atoms": 0.03}, "gap_eV": {"r²SCAN+rVV10": 1.59, "HSE06-D3(BJ)": 1.97}, "dipole_e_Å": 0.19}, {"state": "the path's end", "is": "a minimum", "energy_eV": -1.56, "lengths_Å": {"Si159–Ge11": 2.37, "Cl160–Ge12": 2.2, "Si159–Cl160": 4.02}, "stiff_vibrations_per_cm": [2220, 2235], "bonded_neighbours_Å": {"Ge11": "Si159 2.37, Ge27 2.42, Ge12 2.49, Sn23 2.60", "Ge12": "Cl160 2.20, Ge24 2.45, Ge28 2.47, Ge11 2.49", "Si159": "H163 1.48, H162 1.48, Cl161 2.07, Ge11 2.37", "Cl160": "Ge12 2.20"}, "loewdin_charges_e": {"Ge11": -0.12, "Ge12": 0.32, "Si159": 0.67, "Cl160": -0.28, "mean of all atoms": 0.03}, "gap_eV": {"r²SCAN+rVV10": 1.61, "HSE06-D3(BJ)": 1.99}, "dipole_e_Å": 0.07}]}, "structures": {"about": "Positions in Å of the reacting groups and the atoms that hold them, with the vacuum along +z. The slab is periodic in its plane, so two bonded atoms may be printed a cell apart. The minima and saddles are r²SCAN+rVV10's.", "the path's start": "Ge11 8.65 8.27 16.34; Ge12 11.01 8.06 15.47; Sn23 8.05 6.23 14.71; Ge24 11.88 5.94 14.64; Ge27 8.30 9.94 14.52; Ge28 11.96 10.09 14.41; Si159 11.26 7.96 19.37; Cl160 12.65 8.37 17.90; Cl161 10.49 6.10 19.05; H162 11.99 7.97 20.65; H163 10.19 8.96 19.28", "the saddle": "Ge11 8.73 8.23 16.15; Ge12 11.12 8.07 15.50; Sn23 8.03 6.16 14.68; Ge24 11.89 5.92 14.64; Ge27 8.27 9.99 14.51; Ge28 11.98 10.11 14.43; Si159 9.57 8.45 18.87; Cl160 11.59 8.35 17.96; Cl161 8.49 6.72 19.15; H162 10.23 8.51 20.20; H163 8.89 9.75 18.74", "the path's end": "Ge11 8.85 8.20 15.90; Ge12 11.34 8.08 15.71; Sn23 8.03 6.08 14.64; Ge24 11.86 5.95 14.62; Ge27 8.28 10.05 14.45; Ge28 11.98 10.10 14.43; Si159 8.18 8.67 18.12; Cl160 12.16 8.21 17.75; Cl161 6.26 9.45 18.01; H162 8.13 7.46 18.96; H163 9.04 9.69 18.75"}, "run_times": ["relaxations with the learned potential PET-MAD and D3(BJ) (158 atoms): 54 s on 8 vCPUs (AMD EPYC).", "r²SCAN+rVV10 relaxation in our DFT code, with the learned potential PET-MAD choosing the steps, 6 runs (158 to 163 atoms): 229 to 886 s each on 16 vCPUs (AMD EPYC, Intel Xeon).", "r²SCAN+rVV10 single point in our DFT code, with a search for lower electronic states, 9 runs (158 to 163 atoms): 290 to 1,017 s each on 16 vCPUs (AMD EPYC, Intel Xeon, Intel Xeon 6975P-C).", "search for the step's paths with the learned potential PET-MAD and D3(BJ) (163 atoms): 3,253 s on 16 vCPUs (AMD EPYC).", "r²SCAN+rVV10 relaxation of a molecule in our DFT code, with the learned potential PET-MAD choosing the steps (5 atoms): 17 s on 8 vCPUs (AMD EPYC).", "r²SCAN+rVV10 single point of a molecule in our DFT code, with a search for lower electronic states (5 atoms): 21 s on 8 vCPUs (AMD EPYC).", "r²SCAN+rVV10 search for saddles and their ends in our DFT code, with the learned potential PET-MAD choosing the steps (163 atoms): 22,440 s on 16 vCPUs (Intel Xeon).", "rev-vdW-DF2 single point of a molecule in our DFT code, with a search for lower electronic states (5 atoms): 11 s on 8 vCPUs (AMD EPYC).", "RPBE single point of a molecule in our DFT code, with a search for lower electronic states (5 atoms): 7 s on 8 vCPUs (AMD EPYC).", "HSE06-D3(BJ) single point of a molecule in our DFT code, with a search for lower electronic states (5 atoms): 16 s on 8 vCPUs (AMD EPYC).", "rev-vdW-DF2 single point in our DFT code, with a search for lower electronic states (158 atoms): 575 s on 16 vCPUs (Intel Xeon).", "RPBE single point in our DFT code, with a search for lower electronic states (158 atoms): 244 s on 16 vCPUs (AMD EPYC).", "a run of our DFT code that needed more memory (158 atoms): 642 s on 16 vCPUs (AMD EPYC).", "HSE06-D3(BJ) single point in our DFT code, with a search for lower electronic states (158 atoms): 50 s on one H100.", "rev-vdW-DF2 single points on 3 structures in our DFT code, with a search for lower electronic states (163 atoms): 2,223 s on 16 vCPUs (Intel Xeon).", "RPBE single points on 3 structures in our DFT code, with a search for lower electronic states (163 atoms): 439 s on 16 vCPUs (AMD EPYC).", "HSE06-D3(BJ) single points on 3 structures in our DFT code, with a search for lower electronic states (163 atoms): 133 s on one H100.", "r²SCAN+rVV10 force constants by finite differences in our DFT code, 4 runs (158 to 163 atoms): 1,915 to 2,752 s each on 16 vCPUs (AMD EPYC, Intel Xeon).", "r²SCAN+rVV10 force constants by finite differences in our DFT code (5 atoms): 58 s on 8 vCPUs (AMD EPYC)."]}